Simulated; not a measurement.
{"formula": "CaAl2Si2O7(OH)2·H2O", "space_group": "Cmcm", "property": "the elastic constants, and the bulk, shear and Young's moduli", "method": {"name": "small strains, starting from the crystal as relaxed in r²SCAN+rVV10", "program": "our DFT code", "run_in": "r²SCAN+rVV10", "as_run": ["Our DFT code strained the relaxed crystal, in r²SCAN+rVV10."], "in_general": "The cell is strained slightly along each independent direction, its atoms are relaxed, and the elastic constants are read from the stresses, in the ground state's own method and magnetic order. The moduli are Hill's means for a dense polycrystal at 0 K. They say how a perfect crystal gives at first, and nothing of when it yields or breaks. Our DFT code, VASP or ABINIT gives the forces and stresses, and our own scripts fit the constants to them. Outside our DFT code they also relax the atoms, and they correct VASP's stress for its cutoff."}, "notes": ["Our DFT code strained the relaxed crystal, in r²SCAN+rVV10."], "caution": "Some of these results are doubtful; see the notes after them.", "structure": {"cell": {"a": 5.802, "b": 8.793, "c": 13.111}, "sites": [["Ca", "4c", 0, 0.1659, 0.25], ["Al", "8d", 0.25, 0.25, 0], ["H", "8f", 0, 0.0336, 0.5649], ["H", "8f", 0, 0.1654, 0.6879], ["Si", "8f", 0, 0.4827, 0.6328], ["O", "4c", 0, 0.449, 0.25], ["O", "4c", 0, 0.8954, 0.25], ["O", "8f", 0, 0.1419, 0.5522], ["O", "8f", 0, 0.3603, 0.0647], ["O", "16h", 0.2301, 0.3817, 0.6157]], "relaxed_in": "r²SCAN+rVV10", "starting_structure": "a measured one from the Crystallography Open Database"}, "values": {"bulk_modulus_in_GPa": null, "shear_modulus_in_GPa": null, "Young's_modulus_in_GPa": null}, "notes_on_the_results": {"notes": ["Stiffness: a strain of about 1% moves atoms by up to 0.28 Å, too far for the stresses to be taken as linear in it, so there are no reliable elastic constants. The crystal is very soft along that motion, or unstable. Atoms of the site O2 move furthest, one of them roughly along a, under the strain ε₃ = −1%, ε₆ = +1.5% (x along a and y in the plane of a and b).", "A linear fit to the stresses all the same gives, in GPa, C₁₁ = 245, C₁₂ = 65.4, C₁₃ = 68.3, C₂₂ = 243, C₂₃ = 81.9, C₃₃ = 302, C₄₄ = 62.4, C₅₅ = 66.5, C₆₆ = −41.0 (atoms relaxed under strains of about 1%, x along a and y in the plane of a and b). By those the crystal would be mechanically unstable. These numbers may be far off, and don't count as results."]}, "run_times": {"this_calculation": ["Our DFT code, r²SCAN+rVV10 relaxation in a fixed cell for the elastic constants, 6 runs (38 atoms, 64 k-points): from 17 s to 69 s (both of those: 6 steps) on 16 vCPUs, summing to 4.1 min."]}}